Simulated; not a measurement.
{"formula": "HgCr(SeO4)2", "space_group": "C2/m", "property": "band gap", "method": {"name": "HSE06, without phonons or spin–orbit coupling, but for the values that name the coupling", "program": "dft", "known_error": "In our tests on 44 magnetic insulators of 3d metals, HSE06 missed the measured gap, mostly an edge of absorption, by 0.7 eV on average, and was usually too wide."}, "notes": ["Whether the gap is direct is judged in the zone of the magnetic cell, which is twice as large as the crystal's primitive cell and folds its bands.", "HSE06 can hold up moments and open a false gap in a compound that is really a metal, as many with one d electron or a mixed valence are.", "That is with the moments along c, and is only an estimate, since a magnet's band edges may be other states in the two methods.", "The remaining notes are on the crystal's structure and ground state.", "r²SCAN can choose the wrong magnetic order, or give one to a crystal that really has none."], "caution": "The crystal's structure or ground state is in some doubt; see the notes after the results.", "values": {"band_gap_eV": 1.16, "gap_type": "indirect", "least_direct_gap_eV": 1.5, "band_gap_with_spin_orbit_eV": 1.16}, "structure": {"cell": {"a": 8.264, "b": 5.388, "c": 7.749, "beta": 84.67}, "sites": [["Hg", "2a", 0, 0, 0], ["Cr", "2c", 0, 0, 0.5], ["Se", "4i", 0.3737, 0, 0.2969], ["O", "4i", 0.2371, 0, 0.4663], ["O", "4i", 0.3089, 0, 0.1066], ["O", "8j", 0.0068, 0.2523, 0.6854]], "relaxed_in": "r²SCAN", "starting_structure": "a calculated one from the Alexandria database"}, "ground_state": {"method": "r²SCAN", "program": "dft", "energy_above_hull_meV_per_atom": 123, "band_gap_eV": 0.46, "band_gap_with_spin_orbit_eV": 0.46, "magnetic_order": "antiferromagnetic"}, "notes_on_the_results": {"notes": ["Spin–orbit coupling doesn't change the gap in r²SCAN on this structure, and so is taken not to change HSE06's.", "The remaining notes are on the crystal's structure and ground state.", "In its magnetic order, a distortion shifts atoms by up to 0.02 Å, which is averaged out in the structure that is given."]}, "run_times": {"this_property": ["HSE06 single point with band energies (24 atoms, 30 k-points, bands at 9 k-points, spin-polarised): 47 s on 16 vCPUs (AMD EPYC)."]}}